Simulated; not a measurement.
{"material": "monolayer HfS₂ on HfN(100)", "family": "contacts to monolayer semiconductors", "design": {"channel": "HfS2", "contact": "HfN", "face": null}, "system": "monolayer HfS₂ on HfN(100)", "channel": "HfS₂", "contact": "HfN", "contact_structure": "rock salt", "contact_face": "(100)", "method": "One unstrained sheet on a slab of the contact, relaxed in r²SCAN+rVV10 by our DFT code, with 0.1 eV of Gaussian smearing, from a structure that the learned potential PET-MAD had chosen and relaxed. The free sheet's HSE06 band edges, with spin–orbit shifts from r²SCAN in VASP, are placed by the electrostatic potential at the sheet's innermost atoms. The values are the cells' weighted mean.", "check_against_measurements": {"summary": "Against published spectra of 18 monolayers on clean conductors (such as those of Bruix et al.), hole barriers were 0.20 eV off (root mean square, and 0.64 at worst), and the change from one channel to another 0.13 eV off, while three monolayer transistors' electron barriers (Xing et al. and Liu et al.) were 0.16 to 0.63 eV under the calculated ones. The change from one contact to another is much less sure: in those spectra it was 0.23 eV off, no better than predicting no change (0.20), and in devices, mostly of thicker flakes that were calculated as one sheet, it was 0.34 eV off against 0.42, a gain that rests on one laboratory's series, with only 5 of 14 large calculated changes measured at half their size or more. One more measured contact gave no result, as its relaxation didn't settle. A later comparison, with one spectrum each of MoSSe, WSSe, PtTe₂, phosphorene, arsenene and PbI₂ (such as that of Sakano et al.), was worse: their hole barriers were 0.38 eV off (0.73 for phosphorene), and a change of channel 0.41 eV, against 0.73 for predicting none. Beyond those, only the dichalcogenides of Mo and W, PtSe₂, InSe and GaSe were compared. The other properties, the metallic compounds and most of the other contacts weren't.", "properties": {"electron barrier": {"bar": "missed, with an error of 0.23 eV in a change of contact in spectra, against 0.20 for predicting no change, though it met the bar in devices and, over all the spectra, for a change of channel", "least_change_taken_as_resolved": "0.45 eV"}, "hole barrier": {"bar": "missed, with an error of 0.23 eV in a change of contact in spectra, against 0.20 for predicting no change, though it met the bar in devices and, over all the spectra, for a change of channel", "least_change_taken_as_resolved": "0.45 eV"}}, "failed": {"a barrier's change between two contacts, against spectra": "an error in a change of 0.23 eV, against a bar of 0.40 and 0.20 for predicting no change, though it beat that against devices"}}, "limits": "This is an ideal, clean and static contact to an undoped sheet, unlike a metal that is evaporated straight onto one. The free sheet's edges are moved rigidly, which leaves out the contact's screening of the gap and the mixing of their states. Barriers read from transistors can be far lower. Only pure Fe, Co and Ni have spin, and no charge density wave is looked for, though a contact's free top layer can relax into one. The sheet can shift one thin slab's work function by up to about 0.3 eV.", "caution": "Some of these results are doubtful; see the notes after them.", "definitions": "The electron barrier is the sheet's conduction edge less the Fermi level, and the hole barrier the Fermi level less its valence edge. The spacing is between the two facing planes of atoms. The work of separation parts the two without letting either relax.", "free_sheet": {"structure": "1T", "lattice_A": [3.633, 3.633], "ionisation_energy_eV": 6.946, "electron_affinity_eV": 4.893}, "values": {"electron_barrier_eV": 0.22, "hole_barrier_eV": 1.833, "work_function_of_slab_underside_eV": 2.235, "vacuum_level_change_on_adding_sheet_eV": 2.737, "rigid_work_of_separation_J_per_m2": 1.986, "spacing_between_outer_planes_A": 2.617}, "cells": [{"contact_thickness": "4 planes", "contact_strains": [-0.0042, -0.0144], "area_A2": 80.02, "weight": 0.5, "values": {"electron_barrier_eV": 0.227, "hole_barrier_eV": 1.826, "work_function_of_slab_underside_eV": 2.211, "vacuum_level_change_on_adding_sheet_eV": 2.767, "rigid_work_of_separation_J_per_m2": 2.073, "spacing_between_outer_planes_A": 2.601}, "largest_force_eV_per_A": 0.019, "structure_from_learned_potential": {"cell_A": [[0.0, 6.293, 0.0], [-12.716, -3.146, 0.0], [0.0, 0.0, 26.48]], "symbols": ["Hf", "S", "S", "Hf", "S", "S", "Hf", "S", "S", "Hf", "S", "S", "Hf", "S", "S", "Hf", "S", "S", "Hf", "S", "S", "Hf", "Hf", "Hf", "Hf", "Hf", "Hf", "Hf", "Hf", "N", "N", "N", "N", "N", "N", "N", "N", "Hf", "Hf", "Hf", "Hf", "Hf", "Hf", "Hf", "Hf", "N", "N", "N", "N", "N", "N", "N", "N", "Hf", "Hf", "Hf", "Hf", "Hf", "Hf", "Hf", "Hf", "N", "N", "N", "N", "N", "N", "N", "N", "Hf", "Hf", "Hf", "Hf", "Hf", "Hf", "Hf", "Hf", "N", "N", "N", "N", "N", "N", "N", "N"], "positions_A": [[-11.114, -1.052, 18.091], [-11.115, 1.08, 19.452], [-9.321, -0.017, 16.557], [-7.473, -1.05, 18.079], [-7.495, 1.069, 19.463], [-5.718, 0.006, 16.545], [-9.293, 2.108, 18.027], [-9.293, 4.18, 19.474], [-7.429, 3.17, 16.523], [-3.85, -1.044, 18.055], [-3.86, 1.049, 19.48], [-2.083, 0.024, 16.522], [-5.662, 2.102, 18.057], [-5.653, 4.197, 19.479], [-3.796, 3.152, 16.547], [-0.218, -1.039, 18.026], [-0.22, 1.033, 19.474], [1.603, 0.03, 16.513], [-2.039, 2.096, 18.081], [-2.018, 4.216, 19.463], [-0.196, 3.128, 16.558], [0.021, 0.001, 13.902], [-3.138, -0.0, 13.915], [-6.323, 0.0, 13.914], [-9.523, 0.0, 13.911], [-0.011, 3.146, 13.911], [-3.211, 3.146, 13.915], [-6.398, 3.146, 13.915], [-9.558, 3.147, 13.902], [-11.124, -1.558, 13.843], [-1.584, 1.583, 13.85], [-4.765, 1.573, 13.861], [-7.948, 1.564, 13.858], [-11.125, 1.559, 13.853], [-1.585, 4.71, 13.857], [-4.766, 4.718, 13.86], [-7.948, -1.564, 13.851], [-11.127, 1.573, 11.592], [-1.59, 4.72, 11.592], [-4.769, 4.72, 11.592], [-7.948, -1.573, 11.592], [-11.127, -1.573, 11.592], [-1.59, 1.573, 11.592], [-4.769, 1.573, 11.592], [-7.948, 1.573, 11.592], [-9.537, 3.146, 11.72], [-12.716, -3.146, 11.72], [-3.179, 0.0, 11.72], [-6.358, 0.0, 11.72], [-9.537, 0.0, 11.72], [-12.716, 0.0, 11.72], [-3.179, 3.146, 11.72], [-6.358, 3.146, 11.72], [-9.537, 0.0, 9.392], [0.0, 3.146, 9.392], [-3.179, 3.146, 9.392], [-6.358, 3.146, 9.392], [-9.537, 3.146, 9.392], [0.0, 0.0, 9.392], [-3.179, 0.0, 9.392], [-6.358, 0.0, 9.392], [-7.948, 1.573, 9.308], [-11.127, 1.573, 9.308], [-1.59, 4.72, 9.308], [-4.769, 4.72, 9.308], [-7.948, -1.573, 9.308], [-11.127, -1.573, 9.308], [-1.59, 1.573, 9.308], [-4.769, 1.573, 9.308], [-7.948, -1.573, 7.192], [-11.127, -1.573, 7.192], [-1.59, 1.573, 7.192], [-4.769, 1.573, 7.192], [-7.948, 1.573, 7.192], [-11.127, 1.573, 7.192], [-1.59, 4.72, 7.192], [-4.769, 4.72, 7.192], [-6.358, 0.0, 7.0], [-9.537, 0.0, 7.0], [0.0, 3.146, 7.0], [-3.179, 3.146, 7.0], [-6.358, 3.146, 7.0], [-9.537, 3.146, 7.0], [0.0, 6.293, 7.0], [-3.179, 0.0, 7.0]]}, "structure_after_dft": {"cell_A": [[0.0, 6.293, 0.0], [-12.716, -3.146, 0.0], [0.0, 0.0, 26.48]], "symbols": ["Hf", "S", "S", "Hf", "S", "S", "Hf", "S", "S", "Hf", "S", "S", "Hf", "S", "S", "Hf", "S", "S", "Hf", "S", "S", "Hf", "Hf", "Hf", "Hf", "Hf", "Hf", "Hf", "Hf", "N", "N", "N", "N", "N", "N", "N", "N", "Hf", "Hf", "Hf", "Hf", "Hf", "Hf", "Hf", "Hf", "N", "N", "N", "N", "N", "N", "N", "N", "Hf", "Hf", "Hf", "Hf", "Hf", "Hf", "Hf", "Hf", "N", "N", "N", "N", "N", "N", "N", "N", "Hf", "Hf", "Hf", "Hf", "Hf", "Hf", "Hf", "Hf", "N", "N", "N", "N", "N", "N", "N", "N"], "positions_A": [[-11.115, -1.069, 18.058], [-11.115, 1.072, 19.402], [-9.303, -0.051, 16.52], [-7.472, -1.062, 18.059], [-7.505, 1.068, 19.425], [-5.691, -0.009, 16.513], [-9.308, 2.085, 17.96], [-9.296, 4.167, 19.431], [-7.448, 3.171, 16.474], [-3.834, -1.057, 18.025], [-3.863, 1.046, 19.444], [-2.065, 0.025, 16.471], [-5.682, 2.09, 18.027], [-5.65, 4.193, 19.445], [-3.824, 3.136, 16.514], [-0.207, -1.062, 17.958], [-0.218, 1.02, 19.43], [1.602, 0.038, 16.435], [-2.043, 2.085, 18.059], [-2.009, 4.215, 19.423], [-0.211, 3.094, 16.52], [0.011, -0.0, 13.97], [-3.162, 0.003, 13.954], [-6.348, 0.005, 13.944], [-9.534, 0.007, 13.934], [-0.003, 3.153, 13.934], [-3.19, 3.152, 13.943], [-6.376, 3.149, 13.953], [-9.55, 3.146, 13.97], [-11.128, -1.549, 13.822], [-1.588, 1.588, 13.829], [-4.769, 1.574, 13.837], [-7.95, 1.563, 13.835], [-11.127, 1.557, 13.829], [-1.588, 4.709, 13.834], [-4.769, 4.72, 13.837], [-7.95, -1.559, 13.829], [-11.127, 1.573, 11.585], [-1.59, 4.72, 11.585], [-4.769, 4.72, 11.585], [-7.948, -1.573, 11.585], [-11.127, -1.573, 11.585], [-1.59, 1.573, 11.585], [-4.769, 1.573, 11.585], [-7.948, 1.573, 11.585], [-9.537, 3.146, 11.772], [-12.716, -3.146, 11.772], [-3.179, 0.0, 11.772], [-6.358, 0.0, 11.772], [-9.537, 0.0, 11.772], [-12.716, 0.0, 11.772], [-3.179, 3.146, 11.772], [-6.358, 3.146, 11.772], [-9.537, 0.0, 9.449], [0.0, 3.146, 9.449], [-3.179, 3.146, 9.449], [-6.358, 3.146, 9.449], [-9.537, 3.146, 9.449], [0.0, 0.0, 9.449], [-3.179, 0.0, 9.449], [-6.358, 0.0, 9.449], [-7.948, 1.573, 9.305], [-11.127, 1.573, 9.305], [-1.59, 4.72, 9.305], [-4.769, 4.72, 9.305], [-7.948, -1.573, 9.305], [-11.127, -1.573, 9.305], [-1.59, 1.573, 9.305], [-4.769, 1.573, 9.305], [-7.948, -1.573, 7.229], [-11.127, -1.573, 7.229], [-1.59, 1.573, 7.229], [-4.769, 1.573, 7.229], [-7.948, 1.573, 7.229], [-11.127, 1.573, 7.229], [-1.59, 4.72, 7.229], [-4.769, 4.72, 7.229], [-6.358, 0.0, 7.057], [-9.537, 0.0, 7.057], [0.0, 3.146, 7.057], [-3.179, 3.146, 7.057], [-6.358, 3.146, 7.057], [-9.537, 3.146, 7.057], [0.0, 6.293, 7.057], [-3.179, 0.0, 7.057]]}}, {"contact_thickness": "5 planes", "contact_strains": [-0.0042, -0.0144], "area_A2": 80.02, "weight": 0.5, "values": {"electron_barrier_eV": 0.213, "hole_barrier_eV": 1.84, "work_function_of_slab_underside_eV": 2.259, "vacuum_level_change_on_adding_sheet_eV": 2.707, "rigid_work_of_separation_J_per_m2": 1.898, "spacing_between_outer_planes_A": 2.633}, "largest_force_eV_per_A": 0.011, "structure_from_learned_potential": {"cell_A": [[0.0, 6.293, 0.0], [-12.716, -3.146, 0.0], [0.0, 0.0, 28.764]], "symbols": ["Hf", "S", "S", "Hf", "S", "S", "Hf", "S", "S", "Hf", "S", "S", "Hf", "S", "S", "Hf", "S", "S", "Hf", "S", "S", "Hf", "Hf", "Hf", "Hf", "Hf", "Hf", "Hf", "Hf", "N", "N", "N", "N", "N", "N", "N", "N", "Hf", "Hf", "Hf", "Hf", "Hf", "Hf", "Hf", "Hf", "N", "N", "N", "N", "N", "N", "N", "N", "Hf", "Hf", "Hf", "Hf", "Hf", "Hf", "Hf", "Hf", "N", "N", "N", "N", "N", "N", "N", "N", "Hf", "Hf", "Hf", "Hf", "Hf", "Hf", "Hf", "Hf", "N", "N", "N", "N", "N", "N", "N", "N", "Hf", "Hf", "Hf", "Hf", "Hf", "Hf", "Hf", "Hf", "N", "N", "N", "N", "N", "N", "N", "N"], "positions_A": [[-12.477, -1.038, 20.312], [-12.477, 1.034, 21.76], [-10.612, 0.025, 18.808], [-8.846, -1.044, 20.34], [-8.838, 1.05, 21.763], [-6.978, 0.006, 18.831], [-10.658, 2.097, 20.364], [-10.679, 4.216, 21.747], [-8.906, 3.153, 18.829], [-5.224, -1.05, 20.366], [-5.204, 1.07, 21.747], [-3.379, -0.017, 18.843], [-7.036, 2.102, 20.339], [-7.045, 4.196, 21.764], [-5.27, 3.171, 18.808], [-1.583, -1.051, 20.378], [-1.583, 1.081, 21.737], [0.209, -0.017, 18.842], [-3.404, 2.108, 20.312], [-3.405, 4.18, 21.76], [-1.583, 3.178, 18.802], [0.014, 0.001, 16.197], [-3.191, 0.0, 16.198], [-6.392, 0.0, 16.2], [-9.58, -0.0, 16.199], [-0.021, 3.147, 16.183], [-3.158, 3.147, 16.183], [-6.315, 3.147, 16.2], [-9.501, 3.147, 16.2], [-11.127, -1.582, 16.152], [-1.588, 1.559, 16.148], [-4.764, 1.563, 16.151], [-7.946, 1.572, 16.154], [-11.128, 1.583, 16.144], [-1.588, 4.736, 16.138], [-4.763, 4.73, 16.144], [-7.945, -1.573, 16.154], [-11.127, 1.573, 13.896], [-1.59, 4.72, 13.896], [-4.769, 4.72, 13.896], [-7.948, -1.573, 13.896], [-11.127, -1.573, 13.896], [-1.59, 1.573, 13.896], [-4.769, 1.573, 13.896], [-7.948, 1.573, 13.896], [-9.537, 3.146, 13.978], [-12.716, -3.146, 13.978], [-3.179, 0.0, 13.978], [-6.358, 0.0, 13.978], [-9.537, 0.0, 13.978], [-12.716, 0.0, 13.978], [-3.179, 3.146, 13.978], [-6.358, 3.146, 13.978], [-9.537, 0.0, 11.655], [0.0, 3.146, 11.655], [-3.179, 3.146, 11.655], [-6.358, 3.146, 11.655], [-9.537, 3.146, 11.655], [0.0, 0.0, 11.655], [-3.179, 0.0, 11.655], [-6.358, 0.0, 11.655], [-7.948, 1.573, 11.626], [-11.127, 1.573, 11.626], [-1.59, 4.72, 11.626], [-4.769, 4.72, 11.626], [-7.948, -1.573, 11.626], [-11.127, -1.573, 11.626], [-1.59, 1.573, 11.626], [-4.769, 1.573, 11.626], [-7.948, -1.573, 9.38], [-11.127, -1.573, 9.38], [-1.59, 1.573, 9.38], [-4.769, 1.573, 9.38], [-7.948, 1.573, 9.38], [-11.127, 1.573, 9.38], [-1.59, 4.72, 9.38], [-4.769, 4.72, 9.38], [-6.358, 0.0, 9.369], [-9.537, 0.0, 9.369], [0.0, 3.146, 9.369], [-3.179, 3.146, 9.369], [-6.358, 3.146, 9.369], [-9.537, 3.146, 9.369], [0.0, 6.293, 9.369], [-3.179, 0.0, 9.369], [-6.358, 3.146, 7.212], [-9.537, 3.146, 7.212], [0.0, 0.0, 7.212], [-3.179, 0.0, 7.212], [-6.358, 0.0, 7.212], [-9.537, 0.0, 7.212], [0.0, 3.146, 7.212], [-3.179, 3.146, 7.212], [-4.769, 4.72, 7.0], [-7.948, -1.573, 7.0], [-11.127, -1.573, 7.0], [-1.59, 1.573, 7.0], [-4.769, 1.573, 7.0], [-7.948, 1.573, 7.0], [-11.127, 1.573, 7.0], [-1.59, 4.72, 7.0]]}, "structure_after_dft": {"cell_A": [[0.0, 6.293, 0.0], [-12.716, -3.146, 0.0], [0.0, 0.0, 28.764]], "symbols": ["Hf", "S", "S", "Hf", "S", "S", "Hf", "S", "S", "Hf", "S", "S", "Hf", "S", "S", "Hf", "S", "S", "Hf", "S", "S", "Hf", "Hf", "Hf", "Hf", "Hf", "Hf", "Hf", "Hf", "N", "N", "N", "N", "N", "N", "N", "N", "Hf", "Hf", "Hf", "Hf", "Hf", "Hf", "Hf", "Hf", "N", "N", "N", "N", "N", "N", "N", "N", "Hf", "Hf", "Hf", "Hf", "Hf", "Hf", "Hf", "Hf", "N", "N", "N", "N", "N", "N", "N", "N", "Hf", "Hf", "Hf", "Hf", "Hf", "Hf", "Hf", "Hf", "N", "N", "N", "N", "N", "N", "N", "N", "Hf", "Hf", "Hf", "Hf", "Hf", "Hf", "Hf", "Hf", "N", "N", "N", "N", "N", "N", "N", "N"], "positions_A": [[-12.487, -1.037, 20.269], [-12.485, 1.042, 21.729], [-10.607, 0.033, 18.788], [-8.858, -1.044, 20.329], [-8.842, 1.06, 21.748], [-6.99, 0.012, 18.816], [-10.657, 2.097, 20.349], [-10.69, 4.223, 21.724], [-8.893, 3.158, 18.816], [-5.226, -1.048, 20.347], [-5.197, 1.076, 21.724], [-3.389, -0.012, 18.813], [-7.025, 2.102, 20.329], [-7.044, 4.206, 21.746], [-5.274, 3.178, 18.787], [-1.582, -1.049, 20.342], [-1.586, 1.083, 21.704], [0.222, -0.012, 18.814], [-3.395, 2.109, 20.269], [-3.402, 4.188, 21.727], [-1.58, 3.188, 18.757], [0.011, 0.002, 16.187], [-3.189, 0.001, 16.187], [-6.388, 0.001, 16.193], [-9.578, 0.0, 16.191], [-0.024, 3.145, 16.174], [-3.157, 3.145, 16.174], [-6.318, 3.147, 16.19], [-9.507, 3.148, 16.193], [-11.129, -1.584, 16.149], [-1.59, 1.554, 16.144], [-4.766, 1.562, 16.148], [-7.949, 1.574, 16.151], [-11.131, 1.586, 16.143], [-1.59, 4.742, 16.135], [-4.764, 4.732, 16.143], [-7.947, -1.573, 16.151], [-11.127, 1.573, 13.911], [-1.59, 4.72, 13.911], [-4.769, 4.72, 13.911], [-7.948, -1.573, 13.911], [-11.127, -1.573, 13.911], [-1.59, 1.573, 13.911], [-4.769, 1.573, 13.911], [-7.948, 1.573, 13.911], [-9.537, 3.146, 13.953], [-12.716, -3.146, 13.953], [-3.179, 0.0, 13.953], [-6.358, 0.0, 13.953], [-9.537, 0.0, 13.953], [-12.716, 0.0, 13.953], [-3.179, 3.146, 13.953], [-6.358, 3.146, 13.953], [-9.537, 0.0, 11.656], [0.0, 3.146, 11.656], [-3.179, 3.146, 11.656], [-6.358, 3.146, 11.656], [-9.537, 3.146, 11.656], [0.0, 0.0, 11.656], [-3.179, 0.0, 11.656], [-6.358, 0.0, 11.656], [-7.948, 1.573, 11.642], [-11.127, 1.573, 11.642], [-1.59, 4.72, 11.642], [-4.769, 4.72, 11.642], [-7.948, -1.573, 11.642], [-11.127, -1.573, 11.642], [-1.59, 1.573, 11.642], [-4.769, 1.573, 11.642], [-7.948, -1.573, 9.382], [-11.127, -1.573, 9.382], [-1.59, 1.573, 9.382], [-4.769, 1.573, 9.382], [-7.948, 1.573, 9.382], [-11.127, 1.573, 9.382], [-1.59, 4.72, 9.382], [-4.769, 4.72, 9.382], [-6.358, 0.0, 9.398], [-9.537, 0.0, 9.398], [0.0, 3.146, 9.398], [-3.179, 3.146, 9.398], [-6.358, 3.146, 9.398], [-9.537, 3.146, 9.398], [0.0, 6.293, 9.398], [-3.179, 0.0, 9.398], [-6.358, 3.146, 7.234], [-9.537, 3.146, 7.234], [0.0, 0.0, 7.234], [-3.179, 0.0, 7.234], [-6.358, 0.0, 7.234], [-9.537, 0.0, 7.234], [0.0, 3.146, 7.234], [-3.179, 3.146, 7.234], [-4.769, 4.72, 7.034], [-7.948, -1.573, 7.034], [-11.127, -1.573, 7.034], [-1.59, 1.573, 7.034], [-4.769, 1.573, 7.034], [-7.948, 1.573, 7.034], [-11.127, 1.573, 7.034], [-1.59, 4.72, 7.034]]}}], "notes_on_the_results": {"notes": ["in the slab's own method the sheet's conduction edge lies at +0.03 eV from the Fermi level, so with 0.1 eV of smearing electrons enter that band and hold the Fermi level there; the electron barrier uses HSE06's edge with its spin–orbit shift, which lies at +0.19 eV from that one", "the sheet is chemically bound, by over 1 J/m², so mixed states may lie in its gap, and the barriers only say where the free sheet's edges would lie"]}, "run_times": ["starting structure from the learned potential PET-MAD, 2 runs (85 to 101 atoms): 47 to 61 s each on 16 vCPUs (AMD EPYC).", "r²SCAN+rVV10 relaxation in our DFT code (85 atoms): 552 s on 16 vCPUs (AMD EPYC).", "r²SCAN+rVV10 single point in our DFT code, 2 runs (85 to 101 atoms): 137 to 226 s each on 60 vCPUs (AMD EPYC).", "r²SCAN+rVV10 single points on the whole and its two parts in our DFT code (85 atoms): 936 s on 16 vCPUs (Intel Xeon).", "r²SCAN+rVV10 relaxation in our DFT code (101 atoms): 318 s on 60 vCPUs (AMD EPYC).", "r²SCAN+rVV10 single points on the whole and its two parts in our DFT code (101 atoms): 188 s on 60 vCPUs (AMD EPYC)."]}